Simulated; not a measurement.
{"material": "amorphous Sc₀.₈Si₀.₂O₁.₆ on Si", "family": "amorphous insulators on silicon, germanium and other cubic channels", "design": {"channel": "Si", "host": "Sc", "guest": "Si", "share": 0.2, "nitrogen": 0}, "what": "one cell of amorphous Sc₀.₈Si₀.₂O₁.₆", "formula": "Sc32O64Si8", "method": "Quenched from the melt with the learned potential PET-MAD, which also gave the vibrations, and relaxed with its cell in r²SCAN (our DFT code). The gap with vibrations is from one snapshot, so its difference from the gap at rest is noisy. A gap is at Γ. It passes over one filled level for every 20 anions, and up to as many empty ones that are spread over fewer than ten atoms. Our DFT code is version 0.2.0, and VASP is version 6.6.1, in our patched build r10. PET-MAD gives forces in two ways, as the gradient of its energy and by a quicker direct prediction, which needn't agree with it. This cell was quenched with the gradient, and the glasses in the method's own check against measurements with the direct forces. The optical permittivity is from r²SCAN in VASP.", "check_against_measurements": {"summary": "This method failed its check, against internal photoemission from one group on 12 channels and photoemission from seven groups on silicon. Between channels, a change in the insulator's conduction edge over the channel's valence edge was 0.68 eV off (root mean square), where 0.5 was allowed and predicting no change gives 0.70. A change of insulator was 0.69 eV off for electrons, against 0.64, and 0.87 for holes, against 0.92. Without silica, both were about twice as far off as predicting no change. Against internal photoemission, the conduction edges of insulators other than silica lay 0.5 eV too low on silicon, on average, and 0.5 eV too high on germanium. Barriers for holes were 0.7 eV too high on average, and Al₂O₃'s and HfO₂'s on silicon 0.9 to 2.3 eV too high. Nine of the alloy channels weren't compared, SiGe among them. The channel's gap, which the barrier for electrons subtracts, is unchecked, as are the density, the permittivity and the bonds.", "properties": {}}, "caveats": ["By our own rule, a cell is partly crystallised if its cations' strongest Bragg peak is over half a perfect crystal's. Glassy ones have 0.15 to 0.4 of it, and some lie between.", "The hybrid's gaps of these glasses can miss those of real films by about 2 eV either way. Silica's is 9.9 eV against a measured 8.9 (Afanas'ev and Stesmans, 2000)."], "quench_ps": 14.1, "partly_crystallised": false, "density_g_cm3": 3.262, "optical_permittivity_zz": 3.581, "gap_ev": {"r2scan": 4.198, "hse06": 5.348, "dielectric_dependent_pbe0": 6.388, "dielectric_dependent_pbe0_with_vibrations": 5.8}, "cations": {"Sc": {"anions_around": 5.656, "median_bond_angstrom": 2.102}, "Si": {"anions_around": 4.0, "median_bond_angstrom": 1.629}}, "largest_force_left_ev_angstrom": 0.033, "structure_from_learned_potential": {"lattice_angstrom": [[11.127, 0.0, 0.0], [0.0, 11.127, 0.0], [0.0, 0.0, 11.127]], "sites_fractional": [["O", 0.7533, 0.1813, 0.7837], ["Sc", 0.8427, 0.2858, 0.433], ["Sc", 0.2135, 0.2894, 0.4692], ["O", 0.2237, 0.4098, 0.6114], ["Sc", 0.3802, 0.9335, 0.5487], ["O", 0.9494, 0.8007, 0.5913], ["O", 0.9079, 0.5749, 0.3237], ["Sc", 0.1065, 0.2577, 0.9668], ["O", 0.1474, 0.8398, 0.8213], ["O", 0.7494, 0.649, 0.4919], ["Sc", 0.9094, 0.924, 0.2728], ["O", 0.6993, 0.764, 0.9697], ["O", 0.1399, 0.2737, 0.1532], ["O", 0.1936, 0.9969, 0.5589], ["Si", 0.0328, 0.3708, 0.1839], ["Sc", 0.9489, 0.6729, 0.4682], ["O", 0.419, 0.4914, 0.7633], ["O", 0.5079, 0.5054, 0.5097], ["Sc", 0.514, 0.3459, 0.4167], ["O", 0.9543, 0.3239, 0.2961], ["O", 0.6037, 0.5296, 0.9559], ["Sc", 0.4713, 0.7716, 0.3195], ["O", 0.3537, 0.8017, 0.9143], ["Si", 0.8124, 0.1319, 0.0937], ["O", 0.8038, 0.0759, 0.2273], ["O", 0.2841, 0.631, 0.5326], ["O", 0.2793, 0.3151, 0.937], ["O", 0.4103, 0.3681, 0.2561], ["O", 0.5322, 0.766, 0.5084], ["O", 0.3809, 0.1378, 0.1703], ["Sc", 0.8848, 0.0763, 0.8661], ["Sc", 0.2828, 0.5036, 0.2313], ["Sc", 0.6121, 0.1777, 0.9371], ["O", 0.4889, 0.055, 0.9647], ["O", 0.7633, 0.1321, 0.507], ["O", 0.1025, 0.5014, 0.1876], ["O", 0.1297, 0.7442, 0.0915], ["Sc", 0.1955, 0.8307, 0.2777], ["O", 0.5103, 0.2962, 0.0504], ["Sc", 0.6031, 0.6527, 0.0909], ["Si", 0.4711, 0.252, 0.1859], ["O", 0.5821, 0.6345, 0.2698], ["O", 0.0544, 0.5649, 0.5502], ["O", 0.0693, 0.1872, 0.5467], ["O", 0.3602, 0.7991, 0.6792], ["Sc", 0.4292, 0.6244, 0.6288], ["Sc", 0.3481, 0.1448, 0.8791], ["O", 0.5429, 0.9375, 0.2728], ["Si", 0.8428, 0.7919, 0.9833], ["Sc", 0.6766, 0.4744, 0.5729], ["Sc", 0.9824, 0.82, 0.7601], ["O", 0.7755, 0.9037, 0.3939], ["Sc", 0.3158, 0.7201, 0.0648], ["Sc", 0.7142, 0.6173, 0.8438], ["O", 0.5002, 0.222, 0.7945], ["Sc", 0.8534, 0.9549, 0.5512], ["O", 0.7407, 0.0498, 0.9923], ["O", 0.9452, 0.1392, 0.0324], ["Sc", 0.1368, 0.0986, 0.7085], ["Si", 0.663, 0.7435, 0.572], ["O", 0.8873, 0.694, 0.8782], ["O", 0.7405, 0.2588, 0.0712], ["O", 0.6327, 0.639, 0.6821], ["O", 0.3287, 0.8751, 0.3913], ["Sc", 0.99, 0.6518, 0.1867], ["Sc", 0.7879, 0.4228, 0.0218], ["O", 0.5304, 0.0401, 0.5305], ["O", 0.2807, 0.9197, 0.1321], ["Sc", 0.8718, 0.3201, 0.7432], ["O", 0.7693, 0.5587, 0.131], ["O", 0.7201, 0.8581, 0.6378], ["Sc", 0.2038, 0.1035, 0.1786], ["Sc", 0.6473, 0.0414, 0.3666], ["Si", 0.294, 0.8553, 0.7964], ["Sc", 0.1126, 0.9111, 0.0207], ["Sc", 0.6226, 0.1511, 0.6401], ["Sc", 0.4569, 0.963, 0.114], ["O", 0.1804, 0.088, 0.9762], ["O", 0.8003, 0.4518, 0.8387], ["O", 0.0289, 0.7693, 0.3257], ["O", 0.1877, 0.1291, 0.3594], ["Sc", 0.7349, 0.5572, 0.3128], ["O", 0.9643, 0.3832, 0.0523], ["O", 0.071, 0.9712, 0.189], ["Sc", 0.3905, 0.333, 0.6731], ["O", 0.4795, 0.7797, 0.1188], ["O", 0.0076, 0.22, 0.8114], ["O", 0.9566, 0.9995, 0.7158], ["O", 0.8771, 0.7904, 0.1255], ["Sc", 0.4217, 0.433, 0.9397], ["O", 0.381, 0.264, 0.4998], ["O", 0.844, 0.3819, 0.5832], ["O", 0.3585, 0.5449, 0.0616], ["O", 0.5717, 0.2092, 0.2863], ["Si", 0.1075, 0.0687, 0.4649], ["O", 0.3051, 0.9987, 0.7714], ["O", 0.265, 0.2115, 0.7251], ["Si", 0.1899, 0.5242, 0.5261], ["O", 0.9888, 0.0002, 0.4236], ["O", 0.5923, 0.3145, 0.5948], ["O", 0.3048, 0.6806, 0.2572], ["O", 0.9284, 0.9033, 0.9323], ["O", 0.7028, 0.4013, 0.3958], ["O", 0.2056, 0.4538, 0.3937]]}, "structure_after_r2scan": {"lattice_angstrom": [[10.893, 0.009, 0.208], [0.009, 11.16, 0.138], [0.208, 0.138, 11.257]], "sites_fractional": [["O", 0.7473, 0.181, 0.7819], ["Sc", 0.8417, 0.289, 0.4348], ["Sc", 0.2105, 0.2949, 0.4566], ["O", 0.2105, 0.4064, 0.6044], ["Sc", 0.3843, 0.9305, 0.5488], ["O", 0.9533, 0.7917, 0.5934], ["O", 0.9023, 0.5816, 0.3136], ["Sc", 0.1007, 0.2547, 0.9691], ["O", 0.1522, 0.8727, 0.821], ["O", 0.7419, 0.6453, 0.4885], ["Sc", 0.913, 0.9207, 0.2742], ["O", 0.6988, 0.7484, 0.9682], ["O", 0.1358, 0.2654, 0.1533], ["O", 0.1979, 0.9989, 0.5614], ["Si", 0.038, 0.3719, 0.1835], ["Sc", 0.9394, 0.6724, 0.4617], ["O", 0.3966, 0.5001, 0.7658], ["O", 0.4887, 0.4918, 0.5261], ["Sc", 0.5089, 0.3396, 0.4209], ["O", 0.961, 0.3316, 0.3028], ["O", 0.61, 0.5186, 0.9424], ["Sc", 0.4725, 0.7737, 0.314], ["O", 0.3606, 0.826, 0.9189], ["Si", 0.8125, 0.1234, 0.0908], ["O", 0.8047, 0.0708, 0.2256], ["O", 0.2639, 0.6383, 0.5475], ["O", 0.2725, 0.3211, 0.9512], ["O", 0.4029, 0.3588, 0.265], ["O", 0.5267, 0.7633, 0.5079], ["O", 0.3943, 0.1344, 0.1703], ["Sc", 0.8772, 0.0704, 0.8615], ["Sc", 0.2959, 0.5107, 0.2304], ["Sc", 0.6129, 0.1925, 0.9371], ["O", 0.4918, 0.0659, 0.9553], ["O", 0.7693, 0.1282, 0.503], ["O", 0.1146, 0.4995, 0.1825], ["O", 0.1319, 0.7532, 0.0768], ["Sc", 0.1998, 0.8405, 0.285], ["O", 0.5198, 0.3057, 0.062], ["Sc", 0.5814, 0.6287, 0.0876], ["Si", 0.4769, 0.2517, 0.1922], ["O", 0.5599, 0.6188, 0.2725], ["O", 0.0359, 0.5523, 0.5376], ["O", 0.0694, 0.1863, 0.5453], ["O", 0.3601, 0.8019, 0.6865], ["Sc", 0.4149, 0.6271, 0.6342], ["Sc", 0.3473, 0.1562, 0.8833], ["O", 0.5511, 0.9376, 0.2669], ["Si", 0.843, 0.7815, 0.9823], ["Sc", 0.6652, 0.4681, 0.5758], ["Sc", 0.991, 0.8194, 0.7584], ["O", 0.779, 0.8975, 0.3976], ["Sc", 0.3194, 0.7323, 0.0645], ["Sc", 0.7205, 0.6149, 0.8374], ["O", 0.488, 0.2723, 0.8247], ["Sc", 0.8578, 0.9449, 0.5522], ["O", 0.7331, 0.0476, 0.9966], ["O", 0.9491, 0.1218, 0.027], ["Sc", 0.142, 0.0993, 0.7085], ["Si", 0.6566, 0.7382, 0.5721], ["O", 0.8977, 0.6896, 0.8773], ["O", 0.7495, 0.2542, 0.0656], ["O", 0.626, 0.6314, 0.6809], ["O", 0.3315, 0.8745, 0.395], ["Sc", 0.005, 0.6559, 0.1848], ["Sc", 0.7869, 0.4217, 0.0195], ["O", 0.5365, 0.036, 0.5253], ["O", 0.2926, 0.9216, 0.1399], ["Sc", 0.8767, 0.3187, 0.7415], ["O", 0.7475, 0.5441, 0.1328], ["O", 0.715, 0.85, 0.6363], ["Sc", 0.213, 0.1024, 0.1779], ["Sc", 0.6495, 0.0381, 0.3635], ["Si", 0.3044, 0.8744, 0.799], ["Sc", 0.1025, 0.9228, 0.0188], ["Sc", 0.6345, 0.1405, 0.6298], ["Sc", 0.4719, 0.9634, 0.105], ["O", 0.1891, 0.0888, 0.981], ["O", 0.815, 0.4499, 0.8374], ["O", 0.0299, 0.7694, 0.3224], ["O", 0.1939, 0.1287, 0.358], ["Sc", 0.7257, 0.5575, 0.3102], ["O", 0.9667, 0.384, 0.0568], ["O", 0.0748, 0.9732, 0.1899], ["Sc", 0.3811, 0.3435, 0.6717], ["O", 0.489, 0.7814, 0.1188], ["O", 0.0052, 0.2093, 0.8128], ["O", 0.9483, 0.9945, 0.7109], ["O", 0.8788, 0.7818, 0.1218], ["Sc", 0.4248, 0.4272, 0.9322], ["O", 0.3714, 0.2577, 0.5056], ["O", 0.8335, 0.3757, 0.5852], ["O", 0.3882, 0.558, 0.0653], ["O", 0.5768, 0.2105, 0.2922], ["Si", 0.1122, 0.0688, 0.4665], ["O", 0.329, 0.0133, 0.7593], ["O", 0.2564, 0.2226, 0.7393], ["Si", 0.1799, 0.5257, 0.5248], ["O", 0.9979, 0.9932, 0.4243], ["O", 0.5836, 0.3009, 0.5961], ["O", 0.2989, 0.689, 0.2536], ["O", 0.9231, 0.8986, 0.9282], ["O", 0.6971, 0.4026, 0.4017], ["O", 0.2148, 0.4675, 0.3926]]}, "run_times": ["r²SCAN and HSE06 on the channel's crystal in our DFT code (8 atoms): 26 s on 16 vCPUs (Intel Xeon).", "melt and quench of the insulator on the channel with PET-MAD, 10 runs (221 atoms): 1,011 to 1,446 s each on 16 vCPUs (AMD EPYC).", "r²SCAN relaxation of the stack in our DFT code, 10 runs (221 atoms): 116 to 209 s each on 16 vCPUs (Intel Xeon).", "melt, quench and vibrations of the glass with PET-MAD, on its energy's gradient, 6 runs (104 atoms): 3,682 to 3,884 s each on 4 vCPUs (AMD EPYC).", "r²SCAN relaxation of the glass in our DFT code, 6 runs (104 atoms): 75 to 709 s each on 16 vCPUs (AMD EPYC, Intel Xeon).", "levels of the glass in our DFT code, once with HSE06 and twice with dielectric-dependent PBE0, 6 runs (104 atoms): 273 to 577 s each on 16 vCPUs (AMD EPYC, Intel Xeon)."]}